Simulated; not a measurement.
{"formula": "Sr3BN3", "space_group": "P4/mmm", "property": "point defect", "of": {"defect": "Li on Sr's site", "site": ["Sr", "2h", 0.5, 0.5, 0.2858]}, "method": {"name": "DD-RSH-CAM supercell at one k-point, with the atoms held where r²SCAN left them after a search in PBEsol, and corrected for its size", "program": "VASP 6.6.1, with our DFT code for the band gap and the permittivities, and pydefect 0.10.1 for the correction", "known_error": "Four deep acceptors' levels were 0.4 to 1.2 eV deeper than measured."}, "notes": ["Charges from +1 to −1 were calculated, in a supercell of 56 atoms whose images lie 10.8 Å apart. There, at one mean-value k-point, away from Γ, VASP relaxed twelve defect structures with PBEsol, and then, with r²SCAN, the best at each charge that the defect held. A relaxation stops, often at its first step in the second functional, once it is predicted to gain under 4 meV more in the first or 8 meV in the second, and that gain is counted. One that runs out of steps may have up to 50 meV left. The size correction (after Kumagai and Oba) uses a static permittivity of 17 to 21 by axis. Of two sites it is on the one that is lowest at a charge of −1, by 0.61 eV in PBEsol. Its other charges were started only there, and on another site its levels may differ.", "Only the nearest neighbours are listed, so longer bonds may be left out."], "structure": {"cell": {"a": 3.825, "c": 8.395}, "sites": [["Sr", "1a", 0, 0, 0], ["Sr", "2h", 0.5, 0.5, 0.2858], ["B", "1b", 0, 0, 0.5], ["N", "1c", 0.5, 0.5, 0], ["N", "2g", 0, 0, 0.3392]], "relaxed_in": "r²SCAN", "starting_structure": "a calculated one from the Open Quantum Materials Database"}, "values": {"host_band_gap_eV": 1.8, "stable_charges": [0, -1], "further_charges_may_be_stable": true, "transition_levels": [{"charges": "0/-1", "above_valence_band_eV": 0.39, "below_conduction_band_eV": 1.4}]}, "ground_state": {"method": "r²SCAN", "program": "our DFT code", "energy_above_hull_meV_per_atom": 0, "magnetic_order": "none"}, "notes_on_the_results": {"notes": ["VASP then ran DD-RSH-CAM on two of the defect's structures and on the perfect cell, with the atoms held. Those are the states that were stable in r²SCAN or might become so, and the hybrid hasn't tested any other charge. The valence-band top is the perfect cell's highest level, moved by r²SCAN's step from its k-point to the true top, and the gap of 1.8 eV is DD-RSH-CAM's by our DFT code. DD-RSH-CAM's share of exact exchange falls from 100% at short range to 20% at long range, which is the inverse of the crystal's electronic permittivity, and is half way between at 0.4 Å.", "As the Fermi level rises through the gap, the defect's charge goes from 0 to −1. (0/−1) lies 0.39 eV above the valence-band top and 1.40 eV below the conduction-band bottom. No positive state was found to be stable in the gap (but no starting structure put a second hole into the first one's distortion).", "Counting from the valence-band top, the study from r²SCAN's energies, in HSE06's gap of 1.3 eV, has (0/−1) at 0.18 eV. That puts (0/−1) 1.14 eV below HSE06's conduction-band bottom. That study's energy at a charge of 0 isn't plain r²SCAN's, whose self-interaction tends to spread a carrier. The trapped hole's energy is taken from its orbital, as calculated in the same structure without that carrier.", "At a charge of −1, it has 3 N at 2.05 to 2.58 Å, where Sr had 5 N at 2.40 to 2.74 Å (of which 2 N are now 3.28 to 3.42 Å away), and lies 0.6 Å off the site. At a charge of 0, with one unpaired electron and 53% of the atoms' spin on one N, it has 3 N at 2.06 to 2.48 Å, where Sr had 5 N at 2.40 to 2.74 Å (of which 2 N are now 3.34 to 3.48 Å away), and lies 0.6 Å off the site.", "The remaining notes are on the crystal's structure and ground state.", "At its size, the gap in r²SCAN is typically 20 to 40% too narrow, by our tests, and can be under half the real one."]}, "run_times": {"this_property": ["Our DFT code, r²SCAN DFPT permittivity and Born charges with their ground state (7 atoms, 192 k-points, 605-point k-mesh for the density and further k-points of its own for the field's response): 17 s on 16 vCPUs (AMD EPYC).", "Our DFT code, RPA@r²SCAN dielectric matrix at one q-point with its ground state (7 atoms, 4 k-points, 1,102 empty bands, 150 eV screening cutoff): 11 s on 16 vCPUs (Intel Xeon).", "Our DFT code, DD-RSH-CAM single point (7 atoms, 128 k-points): 33 s on 16 vCPUs (Intel Xeon).", "Our DFT code, r²SCAN single point (7 atoms, 72 k-points): 6 s on 4 vCPUs (Intel Xeon).", "Our DFT code, HSE06 single point (7 atoms, 128 k-points): 18 s on 16 vCPUs (Intel Xeon).", "Our DFT code, r²SCAN single point with band energies (7 atoms, 144 k-points, bands at 4 k-points): 8 s on 4 vCPUs (Intel Xeon).", "Our DFT code, r²SCAN DFPT Γ-point phonons, permittivity and Born charges with their ground state (7 atoms, 192 k-points, 605-point k-mesh for the density and further k-points of its own for the field's response): 23 s on 16 vCPUs (AMD EPYC).", "pydefect, finite-size charge corrections, 15 runs: 2 to 4 s each on 4 vCPUs, summing to 34 s.", "Its runs, timed or not, include those on the perfect crystal, and the semilocal search for the defect's structures."]}}